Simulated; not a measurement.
{"what": "Modifying a surface, as before an etch: added Cl, on bare Ti(0001)", "coverage": "1 Cl atom in the cell, which is 1.1 per nm², or 1/12 for each (1×1) cell of the unreconstructed face", "series": "The coverage changes, through 1, 3, 4, 6, 9, 12 and 18 in the cell.", "method": "Plane-wave PAW DFT in our DFT code, with a smooth cutoff centred on 570 eV, a shifted 4×4 mesh, a dipole correction, and Gaussian smearing of 0.2 eV, extrapolated to zero. Slabs and gases were relaxed in r²SCAN+rVV10. RPBE and rev-vdW-DF2 are single points on the r²SCAN+rVV10 structures and lattice, and of those only rev-vdW-DF2 has dispersion. The cell keeps the untreated lattice, so a modified layer can be strained. Energies have no zero-point, thermal or spin–orbit terms, and none is a barrier. Each slab's energy had a search for lower electronic states, spin-polarised ones included. Each gas is the lowest of a few shapes, in each functional's own lowest spin, which needn't be the measured ground state.", "starting_surface": "Ti₆₀, over 89.1 Å². The slab was cut from the bulk crystal, with 5 atomic layers. The lowest 2 are held at the bulk's places.", "search": "Basin hopping with short anneals, on the learned potentials PET-MAD-XS and PET-MAD-S (1.6), which have no spin, tried 5,725 structures, with the added atoms on the surface, in its bonds and beneath it. The surface's own atoms could move, but none was added or lost. A structure didn't count if a molecule had come off, if two like added atoms had bonded, if one lay among the held atoms, or if it stood over 6 Å above the starting top. DFT calculated 3 of them and relaxed 3, with PET-MAD-S choosing the optimiser's steps. The lowest in this cell needn't be the real surface's form, nor one that it can reach.", "known_errors": "This kind's check against measurements passed for structures, and missed for energies and levels. In r²SCAN+rVV10, 25 bond lengths of adatoms on metals, Si and Ge were off by a mean 1.3% (0.03 Å), and the commonest site was right in all 30 layers, though for I on Ni(100) the lowest structure was a rebuilt one, and not the measured overlayer. It overbound H, O, Cl and I on metals by a mean 12% of the bond to the free atom (0.41 eV in 14 cases, against a mark of 8%), and by 28% in the four with a halogen. On those 14, rev-vdW-DF2 erred by 12% and RPBE by 5%. They take the lowest calculated coverage, which can be below the measured one. In r²SCAN+rVV10, eight changes of a work function, ionisation energy or electron affinity were off by a mean 38% (0.51 eV, against a mark of 25%), and 11 of 12 measured signs were right. The largest error was 87% (2.6 eV), for O on diamond, where the search found a rebuilt layer that the real surface needn't have. Against nine measured enthalpies of reactions among main-group gases, the bare electronic energies were off by a mean 2% (0.16 eV) in r²SCAN+rVV10, 8% in RPBE, 5% in rev-vdW-DF2 and 2% in HSE06. Against four of tungsten's fluorides, which also lack spin–orbit coupling, r²SCAN+rVV10 overbound by a mean 7% (0.9 eV). Removal energies haven't been checked against measurements, and aren't etch rates. They can jump by several eV between coverages, with how well the hole heals. Of about 1,600 whose remaining atoms another calculation also reached, a fifth were over 10% lower with the rest in its lowest known form. RPBE's removal energies can be far below the others'. In one test each on Si, TiN and HfO₂, relaxing the slabs in RPBE at its own volume raised them by 1, 5 and 19% (up to 0.65 eV), which closed under a fifth of that difference. A second search, twice as hard and from another seed, ended over 0.05 eV a cell above or below the first in 3 of 78 plain overlayers, and in 33 of 76 rebuilt layers. Those 33 differed by a median 3% of the mean reaction energy (0.04 eV), and four by over 10%. On the same structures and one k-point, VASP differed from our DFT code by a mean 0.7% in both 173 reaction energies (0.01 eV) and 100 removal energies (0.03 eV).", "doubts": ["Some of these results are doubtful; see the notes after them."], "lowest_structure_in_r²SCAN+rVV10": "The added atoms lie on the surface, and break none of its back bonds.", "reaction_energies_eV (negative is downhill)": [{"reaction": "1/2 Cl₂(g) → Cl(surface)", "mean_from_the_starting_surface": {"r²SCAN+rVV10": -3.96, "RPBE": -3.29, "rev-vdW-DF2": -3.74}, "methods_on_its_sign": "they agree"}, {"reaction": "Cl(g) → Cl(surface)", "mean_from_the_starting_surface": {"r²SCAN+rVV10": -5.27, "RPBE": -4.59, "rev-vdW-DF2": -5.15}, "methods_on_its_sign": "they agree"}, {"reaction": "HCl(g) → Cl(surface) + 1/2 H₂(g)", "mean_from_the_starting_surface": {"r²SCAN+rVV10": -3.0, "RPBE": -2.39, "rev-vdW-DF2": -2.88}, "methods_on_its_sign": "they agree"}], "taking_off_an_atom": {"about": "The energy to take one atom of the surface into the gas, alone or with ligands from within 5 Å. PET-MAD-S ranked up to 12 unlike atoms that have enough within that reach, mostly with only their own and the nearest others, and DFT relaxed what the easiest of those left behind. That had no further search, so each value is an upper bound on its reaction's energy in this cell. A lone atom was taken from a modified site. Bonds and moves are net changes, since a like atom can drop into the hole. Only these products were tried.", "from_this_surface": [{"leaves_as": "Ti(g)", "its_unpaired_electrons_in_r²SCAN+rVV10": 4, "energy_eV": {"r²SCAN+rVV10": 6.08, "RPBE": 5.59, "rev-vdW-DF2": 6.19}, "methods_on_the_sign": "they agree", "bonds_cut": {"Ti–Ti": 9, "Ti–Cl": 1}, "net_bonds_gained_by_the_rest": {"Ti–Cl": 1}, "atoms_tried": 1, "largest_move_of_the_rest_Å": 1.43, "doubts": ["Some of these results are doubtful; see the notes after them."], "notes_on_the_results": {"doubts": ["In rev-vdW-DF2 the program warned of: unconfirmed state."]}}], "from_the_starting_surface": [{"leaves_as": "Ti(g)", "its_unpaired_electrons_in_r²SCAN+rVV10": 4, "energy_eV": {"r²SCAN+rVV10": 6.17, "RPBE": 5.7, "rev-vdW-DF2": 6.24}, "methods_on_the_sign": "they agree", "bonds_cut": {"Ti–Ti": 9}, "atoms_tried": 1, "largest_move_of_the_rest_Å": 0.1, "doubts": ["Some of these results are doubtful; see the notes after them."], "notes_on_the_results": {"doubts": ["It's magnetic in r²SCAN+rVV10 (41.6 μB over all atoms) but hardly or not at all in rev-vdW-DF2, so that may be r²SCAN's known excess of magnetism.", "In RPBE the program warned of: unconfirmed state.", "In rev-vdW-DF2 the program warned of: unconfirmed state."]}}]}, "the_modified_layer": {"about": "All in r²SCAN+rVV10, as means over each group. For the surface's own atoms, two numbers are the values before and after the modification. Bonds are judged by distance. A back bond joins two of the starting surface's atoms, other than H and terminal groups, and counts as broken once it's 25% longer or another atom has gone into it. ICOHP (more negative for a stronger covalent bond, and not a bond energy) and the bond order ICOBI come from our DFT code's own, still provisional projection, and compare only between bonds of the same elements. Bader's charges are left out where their basins are in doubt. Löwdin's depend on the projection, and show only trends.", "added_atoms": [{"atoms": "1 Cl, bonded to 3 Ti, in an fcc hollow", "height_over_those_Å": 1.8, "Löwdin_charge_e": -0.32, "Cl–Ti": {"length_Å": 2.496, "ICOHP_eV": -2.06, "ICOBI": 0.31}}], "lowest_and_highest_added_atom_over_the_starting_top_Å": [1.86, 1.86], "mean_distance_to_the_nearest_like_added_atom_Å": {"Cl": 10.14}, "the_surface's_atoms": [{"atoms": "3 Ti, bonded to 1 Cl of the added atoms", "rise_Å": 0.07, "change_of_Löwdin_charge_e": 0.08, "size_of_the_Hirshfeld_moment_μB": [1.35, 1.07], "back_bonds_an_atom": {"before": 9.0, "kept": 9.0}, "kept_back_bonds": {"to": "Ti", "length_Å": [2.878, 2.905], "ICOHP_eV": [-1.28, -1.19], "ICOBI": [0.433, 0.398]}}], "broken_back_bonds_in_the_cell": 0, "the_cell's_net_and_summed_absolute_moments_μB": {"before": [30.19, 42.5], "after": [28.87, 40.8], "note": "20.5 of that last sum lies on the held atoms at the slab's back, and not in the modified layer."}}, "levels_eV": {"work_function_before_and_after": {"r²SCAN+rVV10": [4.11, 4.09], "RPBE": [4.09, 4.05], "rev-vdW-DF2": [4.6, 4.51]}, "its_change": {"r²SCAN+rVV10": -0.02, "RPBE": -0.04, "rev-vdW-DF2": -0.09}}, "other_structures": {"others_that_r²SCAN+rVV10_relaxed_to_within_0.01_to_0.2_eV_a_cell": 1, "some_with_other_sites_or_bonds (which needn't be the next lowest)": [{"r²SCAN+rVV10_energy_above_this_one_eV_a_cell": 0.14, "added_atoms": "1 Cl bonded to 3 Ti, in an hcp hollow. Broken bonds of the surface's own: 0."}, {"r²SCAN+rVV10_energy_above_this_one_eV_a_cell": 0.51, "added_atoms": "1 Cl bonded to 3 Ti. Broken bonds of the surface's own: 20. New ones: 20."}]}, "structure": {"about": "Relaxed in r²SCAN+rVV10, in Cartesian Å, and without its 36 deepest atoms.", "cell": [[10.141, 0.0, 0.0], [-5.071, 8.783, 0.0], [0.0, 0.0, 29.0]], "added": ["Cl 7.61 1.46 13.11"], "others": ["Ti 3.40 8.75 11.32", "Ti 5.87 1.46 11.32", "Ti -1.67 2.96 11.32", "Ti 0.85 4.38 11.23", "Ti -1.71 5.85 11.23", "Ti -1.68 8.77 11.23", "Ti 3.37 5.86 11.23", "Ti 3.40 2.94 11.23", "Ti -4.22 7.34 11.23", "Ti 5.89 4.44 11.22", "Ti 0.90 1.46 11.22", "Ti 0.82 7.27 11.22", "Ti 6.77 2.92 9.09", "Ti 9.29 1.46 9.09", "Ti 6.77 0.01 9.09", "Ti 4.22 7.33 9.04", "Ti -0.85 4.38 9.04", "Ti 4.24 1.46 9.04", "Ti 1.70 2.93 9.02", "Ti -0.85 7.31 9.02", "Ti -3.38 5.86 9.02", "Ti 4.22 4.40 9.02", "Ti -3.37 8.78 9.02", "Ti 1.69 5.85 9.02"]}, "notes_on_the_results": {"doubts": ["It's magnetic in r²SCAN+rVV10 (40.8 μB over all atoms) but hardly or not at all in rev-vdW-DF2, so that may be r²SCAN's known excess of magnetism.", "In RPBE the program warned of: unconfirmed state.", "In rev-vdW-DF2 the program warned of: unconfirmed state.", "Of the starting surface: It's magnetic in r²SCAN+rVV10 (42.5 μB over all atoms) but hardly or not at all in rev-vdW-DF2, so that may be r²SCAN's known excess of magnetism.", "Of the starting surface: In RPBE the program warned of: unconfirmed state.", "Of the starting surface: In rev-vdW-DF2 the program warned of: unconfirmed state."]}, "run_times": ["r²SCAN+rVV10 relaxation of the starting surface in our DFT code, with other functionals' single points (60 atoms): 4,420 s on 32 vCPUs (AMD EPYC).", "r²SCAN+rVV10 relaxations of a gas in our DFT code, with other functionals' single points, 5 runs (1 to 2 atoms): 29 to 350 s each on 8 vCPUs (AMD EPYC).", "relaxations with the treatment undone, on the learned potential PET-MAD-S (1.6): 19 s on 32 vCPUs (AMD EPYC).", "r²SCAN+rVV10 relaxations of the surfaces that products leave behind, in our DFT code, with other functionals' single points, 2 runs (59 to 60 atoms): 4,651 to 10,752 s each on 32 vCPUs (AMD EPYC, Intel Xeon).", "basin hopping on the learned potentials PET-MAD-XS and PET-MAD-S (1.6), 2 runs (61 atoms): 432 to 629 s each on 16 vCPUs (AMD EPYC, Intel Xeon).", "r²SCAN+rVV10 relaxations of a coverage's candidates in our DFT code, with other functionals' single points (61 atoms): 12,290 s on 32 vCPUs (Intel Xeon)."]}